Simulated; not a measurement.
{"formula": "BaBi2Al2O7", "space_group": "R32", "property": "Pockels effect", "method": {"name": "r²SCAN perturbation theory for χ⁽²⁾, the Raman tensors, the Born charges and the vibrations at Γ, in a clamped cell at 0 K and at low optical frequency", "program": "The DFT code, with our own scripts for combining those by Veithen, Gonze and Ghosez's formula", "known_error": "The error of these figures isn't known, since our tests against measurement counted no such run."}, "notes": ["The values leave out spin–orbit coupling.", "The remaining notes are on the crystal's structure and ground state.", "With spin–orbit coupling a gap in r²SCAN is usually too narrow, so it needn't be nearer the real one than the gap without."], "caution": "Some of these results are doubtful; see the notes after them.", "values": {"largest_r_pm_per_V": null, "largest_n3r_pm_per_V": null, "largest_n3r_over_the_permittivity_along_the_field_pm_per_V": null}, "structure": {"cell": {"a": 5.523, "c": 24.166}, "sites": [["Ba", "3a", 0, 0, 0], ["Bi", "6c", 0, 0, 0.2168], ["Al", "6c", 0, 0, 0.4281], ["O", "3b", 0, 0, 0.5], ["O", "18f", 0.0088, 0.3967, 0.0703]], "relaxed_in": "r²SCAN", "starting_structure": "a calculated one from the Open Quantum Materials Database"}, "ground_state": {"method": "r²SCAN", "program": "dft", "energy_above_hull_meV_per_atom": 45, "magnetic_order": "none"}, "notes_on_the_results": {"notes": ["This run failed a check, so its figures are only in these notes, as calculated, and aren't given as values. The polar vibrations' springs are so weak, above all that of the one at 34 cm⁻¹, that an error of 0.06 eV/Å² in the force constants could change the result by more than a quarter. That vibration's kinetic energy is 52% Bi and 40% O.", "The electrons' response keeps r²SCAN's own gap, which is about 3.9 eV on its k-mesh, though a mesh can miss the band edges. The cell is clamped, as above its acoustic resonances, so the part that a piezoelectric strain adds is left out.", "r in pm/V, with its electrons' and its ions' parts in brackets, and x along a and z along c: r₄₁ = −2.29 (0.00, −2.29), r₁₁ = −0.30 (−1.36, +1.06), and symmetry gives the rest.", "The largest coefficient for any polarisation of the light and direction of the field is 2.45 pm/V, for light polarised at θ = 47° from z and φ = 30° from x, and a field along b. The clamped permittivity along that field is 14.1.", "Of that coefficient, taken as positive, the electrons give +0.73 pm/V and the ions +1.72. The ions' largest parts come from the vibrations at 34 cm⁻¹ (+1.65 pm/V, with its kinetic energy 52% on Bi and 40% on O), 61 cm⁻¹ (−0.63 pm/V, with 44% on Bi, 41% on O and 12% on Ba) and 96 cm⁻¹ (+0.47 pm/V, with 68% on Ba and 20% on O). An assumed error of 0.06 eV/Å² in the force constants could change the largest r by about 0.82 pm/V.", "The electrons' refractive index n at low frequency is 1.876 for light polarised across c and 1.755 along it. A field E changes the refractive index n by −n³rE/2.", "The product n³r reaches 14.7 pm/V, for about the same light and field as r.", "The ratio of n³r to the clamped permittivity along the field reaches 1.05 pm/V, for light polarised at θ = 50° from z and φ = 30° from x, and a field at θ = 65° from z and φ = 120° from x. There n is 1.823, the clamped permittivity is 12.7, and r is 2.21 pm/V, of which the electrons give +0.72 pm/V and the ions +1.49. The ions' largest parts come from the vibrations at 34 cm⁻¹ (+1.36 pm/V, with its kinetic energy 52% on Bi and 40% on O) and 61 cm⁻¹ (−0.57 pm/V, with 44% on Bi, 41% on O and 12% on Ba). An assumed error of 0.06 eV/Å² in the force constants could change the r in the largest n³r over the permittivity by about 0.69 pm/V.", "The remaining notes are on the crystal's structure and ground state.", "Without spin–orbit coupling, a wide gap in r²SCAN of an oxide of Bi is typically within about 10% of the measured edge of absorption."]}, "run_times": {"this_property": ["r²SCAN DFPT Raman tensors and χ⁽²⁾ with their ground state (12 atoms, 3×3×3 k-mesh, 4×4×4 k-mesh for the density and further k-points of its own for the field's response): 56 s on 16 vCPUs (Intel Xeon).", "r²SCAN DFPT Γ-point phonons, permittivity and Born charges with their ground state (12 atoms, 49 k-points, further k-points of its own for the field's response): 36 s on 16 vCPUs (Intel Xeon).", "Together these used 25 vCPU-minutes."]}}